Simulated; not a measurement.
{"formula": "NaBeInBr4", "space_group": "P2_1/m", "property": "band gap", "method": {"name": "HSE06, without phonons or spin–orbit coupling, but for the values that name the coupling", "program": "dft", "known_error": "In our tests on 31 oxides and halides of Zn, Cd, Ga, In, Ge, Sn or Sb, HSE06's gap was nearly always narrower than the measured one, by 0.55 eV on average."}, "notes": ["HSE06's band edges were sought on its k-mesh, at points where the ground state's bands lie at or near their edges, and where its own levels pointed to a narrower gap. So a place that symmetry doesn't fix is usually taken from those bands, and is only rough.", "Coordinates of k are in the reciprocal axes of the conventional cell."], "values": {"band_gap_eV": 3.99, "gap_type": "indirect", "valence_top_at": "near k = (0, 0.38, 0.5)", "conduction_bottom_at": "Γ", "least_direct_gap_eV": 4.52, "least_direct_gap_at": "near k = (0.01, 0.39, 0.49)", "band_gap_with_spin_orbit_eV": 3.95}, "structure": {"cell": {"a": 6.68, "b": 7.064, "c": 8.71, "beta": 108.71}, "sites": [["Na", "2e", 0.2316, 0.25, 0.0559], ["Be", "2e", 0.7901, 0.25, 0.1884], ["In", "2e", 0.259, 0.25, 0.5736], ["Br", "2e", 0.5902, 0.25, 0.9356], ["Br", "2e", 0.607, 0.25, 0.356], ["Br", "4f", -0.001, 0.5033, 0.7665]], "relaxed_in": "r²SCAN+rVV10", "starting_structure": "a calculated one from the Alexandria database"}, "ground_state": {"method": "r²SCAN+rVV10", "program": "dft", "energy_above_hull_meV_per_atom": 11, "band_gap_eV": 3.48, "magnetic_order": "none"}, "notes_on_the_results": {"notes": ["The gap with spin–orbit coupling is HSE06's, less the 0.04 eV that the coupling takes from the gap in r²SCAN on this structure."]}, "run_times": {"this_property": ["HSE06 single point with band energies (14 atoms, 18 k-points, bands at 12 k-points): 13 s on 16 vCPUs (AMD EPYC).", "r²SCAN single point, 2 runs (14 atoms): 9 s (24 k-points) and 16 s (96 k-points) on 4 vCPUs (Intel Xeon).", "r²SCAN single point with band energies, 2 runs (14 atoms, 24 k-points): 8 s (bands at 85 k-points) and 15 s (bands at 59 k-points) on 16 vCPUs.", "r²SCAN single point with band energies (14 atoms, 24 k-points, bands at 34 k-points): 20 s on 4 vCPUs (Intel Xeon).", "r²SCAN+SOC single point with band energies (14 atoms, 24 k-points, with a search for the band edges over many further k-points): 6 s on 16 vCPUs (AMD EPYC).", "Together these used 14 vCPU-minutes.", "Of these, the runs added for a study of the band edges with spin–orbit coupling (methods run: r²SCAN, r²SCAN+SOC) used 11 vCPU-minutes.", "A calculation may also rest on runs that weren't added for it."]}}